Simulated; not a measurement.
{"series": "MoCp(NO)* (Cp is cyclopentadienyl, C5H5), on the clean faces of conductors", "what_changes": "the face", "about": "These values are gathered from the members' own records, and the series may have further members that aren't given here. A pair of members is compared in the methods that have both. The methods disagree on it if two put it in opposite orders, each by more than any stated margin, and it's otherwise too close to tell if one is within that margin. Signs are counted likewise. A percentage is null where the mean size is within the margin. Agreement between methods doesn't show that they're right.", "quantities": [{"quantity": "the energy of Mo(solid) + 5 CH4(g) + NH3(g) + H2O(g) → MoCp(NO)* + 10 H2(g), in eV", "methods_and_checks": ["Plane-wave PAW DFT. rev-vdW-DF2 made the structures and vibrations, from starts that learned potentials proposed, and r²SCAN+rVV10, optB88-vdW and RPBE are single points on those structures. optB88-vdW is close kin to rev-vdW-DF2, so their agreement shows little, and RPBE has no dispersion, so it binds large fragments too weakly. A star marks what is adsorbed. Each fragment is alone in its cell on a clean face, where a film that grows is crowded and rough. Energies are electronic, with no zero-point energy unless they say so. Against 9 binding energies of H, O and small molecules on Ru, Rh and Ir, derived from measurements, the mean absolute error was 0.33 eV (29% of the mean size) in rev-vdW-DF2, 0.49 (43%) in r²SCAN+rVV10, 0.33 (29%) in optB88-vdW and 0.29 (25%) in RPBE. In rev-vdW-DF2, all of them were too strong. RPBE's error is mostly that of NH₃ and two alkanes, which it binds too weakly or not at all. In rev-vdW-DF2, 7 differences between them of over 0.2 eV (0.61 on average) were 25% off, and 100% had the right sign. So rev-vdW-DF2 missed our pass mark (0.2 eV and 25%, with differences under 50% off and 85% right in sign). Trends between faces are barely tested. No measured case had a halogen, a precursor or a large ligand, or was on Mo or a compound. In all 26 whole reactions that were checked against tabulated enthalpies (of metal halides, carbonyls and RuO₄), all four methods put the way from the gaseous precursor to the film too far uphill, by a mean 1.6 to 1.9 eV a molecule (47% to 57% of the mean size). Their spread doesn't show this error, and how it's shared among the steps is unknown."], "members": [{"member": "Mo(110)", "rev-vdW-DF2": 4.88, "r²SCAN+rVV10": 5.57, "optB88-vdW": 4.77, "RPBE": 6.99}, {"member": "Mo(111)", "note": "In DFT 5 of its 6 starts didn't stay whole, and the lowest of those became MoCpN* + O*, so this minimum may be a high and short-lived one, whose energy is no guide to how strongly the face binds it.", "rev-vdW-DF2": 4.71, "r²SCAN+rVV10": 5.33, "optB88-vdW": 4.65, "RPBE": 6.95}, {"member": "Mo(321)", "note": "In DFT 1 of its 6 starts didn't stay whole, and the lowest of those became MoCpN* + O*, so this minimum may be a high and short-lived one, whose energy is no guide to how strongly the face binds it.", "rev-vdW-DF2": 4.21, "r²SCAN+rVV10": 4.87, "optB88-vdW": 4.37, "RPBE": 7.02}], "agreement": {"margin": 0.05, "all methods but RPBE": {"on_each_member's_sign": {"agree": 3, "disagree": 0}, "on_each_pair's_order": {"agree": 3, "disagree": 0}}, "all methods": {"on_each_member's_sign": {"agree": 3, "disagree": 0}, "on_each_pair's_order": {"agree": 0, "disagree": 1, "too_close_to_tell": 2}}, "r²SCAN+rVV10 against rev-vdW-DF2": {"on_each_member's_sign": {"agree": 3, "disagree": 0}, "on_each_pair's_order": {"agree": 3, "disagree": 0}, "mean_difference": 0.657, "mean_absolute_difference_as_percent_of_the_mean_size": 14.3, "mean_absolute_difference_in_changes_between_members_as_percent_of_their_mean_size": 10.4}, "optB88-vdW against rev-vdW-DF2": {"on_each_member's_sign": {"agree": 3, "disagree": 0}, "on_each_pair's_order": {"agree": 3, "disagree": 0}, "mean_difference": -0.00333, "mean_absolute_difference_as_percent_of_the_mean_size": 2.4, "mean_absolute_difference_in_changes_between_members_as_percent_of_their_mean_size": 40.3}, "RPBE against rev-vdW-DF2": {"on_each_member's_sign": {"agree": 3, "disagree": 0}, "on_each_pair's_order": {"agree": 0, "disagree": 1, "too_close_to_tell": 2}, "mean_difference": 2.39, "mean_absolute_difference_as_percent_of_the_mean_size": 51.9, "mean_absolute_difference_in_changes_between_members_as_percent_of_their_mean_size": 104.5}}}]}